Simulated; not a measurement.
{"formula": "RbCoIrCl6", "space_group": "C2", "property": "refractive index and optical absorption", "method": {"name": "r²SCAN+U+rVV10 by independent particles, moved to HSE06's gap, without excitons, local fields, phonons or spin–orbit coupling", "program": "dft", "known_error": "We have no test on magnets, and in our tests on 54 other crystals with direct gaps over 1.2 eV, it missed the refractive index measured below the gap by 3% on average."}, "notes": ["In a magnet one shift for all transitions is crude, and those within an ion's own shell, which colour many such crystals, are missing. If p, d or f levels of Ir form a band edge, spin–orbit coupling mixes them, which can brighten a weak or forbidden transition, though not one that parity forbids, and can shrink the spread between polarisations.", "Spin–orbit coupling, which is left out, narrows the band gap by an estimated 0.19 eV, and may move the onsets by as much.", "The onsets share the error of HSE06's gap. In our tests on 44 magnetic insulators of 3d metals, HSE06 missed the measured gap, mostly an edge of absorption, by 0.7 eV on average, and was usually too wide.", "Coordinates of k are in the reciprocal axes of the conventional cell.", "The remaining notes are on the crystal's structure and ground state.", "The crystal's structure is within 0.1 Å of space group P312.", "In our tests on five chlorides and bromides, the gap in r²SCAN with a U was up to 1.5 eV too narrow.", "With spin–orbit coupling a gap in r²SCAN+U+rVV10 is usually too narrow, so it needn't be nearer the real one than the gap without.", "r²SCAN+U+rVV10 can choose the wrong magnetic order, or give one to a crystal that really has none.", "With a U, an order of the d orbitals can distort a crystal far more than it really does."], "caution": "The crystal's structure or ground state is in some doubt; see the notes after the results.", "values": {"refractive_index_at_long_wavelengths": 1.82, "electronic_permittivity": 3.3, "refractive_index_at_589_nm": 1.86, "refractive_index_at_589_nm_by_polarisation": {"along c": 1.82, "along a": 1.87, "along b": 1.88}, "birefringence_at_long_wavelengths": 0.046, "birefringence_at_589_nm": 0.058, "abbe_number": 27, "onset_of_direct_absorption_at_1_per_μm_eV": 3.58, "onset_above_band_gap_eV": 0.08, "onset_of_direct_absorption_at_10_per_μm_eV": 4.06, "direct_absorption_at_589_nm_per_μm": 0, "efficiency_of_an_ideal_solar_cell_0.5_μm_thick_by_direct_absorption_percent": 0.8}, "structure": {"cell": {"a": 6.166, "b": 10.752, "c": 7.358, "beta": 90.01}, "sites": [["Rb", "2a", 0, 0, 0], ["Co", "2b", 0, 0.6671, 0.5], ["Ir", "2b", 0, 0.334, 0.5], ["Cl", "4c", 0.1357, 0.4946, 0.6843], ["Cl", "4c", 0.1701, 0.1835, 0.6835], ["Cl", "4c", 0.1871, 0.8235, 0.6821]], "relaxed_in": "r²SCAN+U+rVV10 (U = 2.3 eV on Co)", "starting_structure": "a calculated one from the Alexandria database"}, "ground_state": {"method": "r²SCAN+U+rVV10", "program": "dft", "energy_above_hull_meV_per_atom": 28, "magnetic_order": "ferromagnetic", "kind_of_order_is_decided_in_this_method": false}, "notes_on_the_results": {"notes": ["Every transition is moved up by 1.27 eV, which makes the least direct gap 3.56 eV, as in HSE06. The band gap in HSE06 is 3.51 eV, and without phonons nothing is absorbed between the two.", "The transition across r²SCAN+U+rVV10's least direct gap, at the zone-boundary point k = (0, 1, 0), is forbidden or nearly so: its Kane energy 2|p|²/m is under 0.01 eV. The first transition at that point whose mean Kane energy is 1 eV or more lies 2.84 eV higher.", "Some polarisation reaches 1 per μm at 3.57 eV, and at 3.94 eV all of them do, a spread of 0.37 eV. The first polarisation lies along b and the last at 5° from c, 90° apart. In between, the strongest absorption falls back to 0.68 per μm, at 3.84 eV.", "Up to 11 eV, the mean ε₂, smoothed by 0.1 eV, has peaks of 0.83 at 4.1 eV, 4.7 at 6.5 eV, 3.3 at 7.2 eV and 2.9 at 7.9 eV.", "The remaining notes are on the crystal's structure and ground state.", "The crystal's relaxation began in space group P312 with 9 atoms in the primitive cell, and didn't keep that symmetry.", "The magnetic order is undecided, since the lowest states are too close to rank with confidence."]}, "run_times": {"this_property": ["HSE06 single point with band energies (9 atoms, 36 k-points, bands at 7 k-points, spin-polarised): 61 s on 16 vCPUs (Intel Xeon).", "r²SCAN+U+rVV10 single point with independent-particle optics (9 atoms, 180 k-points, 99 bands, k·p interpolation between the k-points, spin-polarised): 71 s on 16 vCPUs (Intel Xeon).", "r²SCAN+U+rVV10 single point with independent-particle optics (9 atoms, 180 k-points, 1 k-point for the optics, 27 empty bands, spin-polarised): 53 s on 16 vCPUs (Intel Xeon).", "Together these used 49 vCPU-minutes."]}}